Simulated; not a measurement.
{"formula": "AlP", "space_group": "F-43m", "property": "a dopant's or impurity's charge states, levels and formation energy", "of": {"defect": "B on P's site"}, "series": ["Guests on P's site in AlP (F-43m)", "B on P's site in different crystals"], "results": {"r²SCAN": {"method": {"name": "r²SCAN supercell at one k-point, searched from several starting structures in PBEsol, corrected for its size, and set against HSE06's band edges, with the energies of the states that are stable or nearly so from a larger supercell of 128 atoms", "program": "VASP 6.6.1 for the supercells and the alignment of the band edges, and our DFT code for the host's permittivities, gap in HSE06 and competing phases, with our own scripts for the search, the relaxations and the size correction", "known_error": "As it's run here, against 16 measured levels of s and p elements on a site (12 in Si or Ge), this method was 0.09 eV off on average, or 7% of the gap (34% at worst), where guessing mid-gap is 31% off. That passed our mark. It gave no value for 2 more. The tests of the method as it's run here weren't blind: the calculation, and our rules for which values count, were refined after results on those cases had been seen, though nothing was fitted to them. Formation energies were checked only for 8 interstitial 3d metals in Si, and were 0.43 eV (16%) from measured ones on average, and mostly too low.", "formation_energies": "They are VASP's, all lowered by 0.02 eV, which is our DFT code's difference from it on single points at a charge of −1, each with its own elements. That is because VASP's PAW files here are lighter."}, "values": {"host_band_gap_in_HSE06_eV": 2.28, "stable_charges": [1, 0, -1, -2], "transition_levels": [{"charges": "+1/0", "above_valence_band_eV": 0.12, "below_conduction_band_eV": 2.16}, {"charges": "0/-1", "above_valence_band_eV": 0.78, "below_conduction_band_eV": 1.5}, {"charges": "-1/-2", "above_valence_band_eV": 1.46, "below_conduction_band_eV": 0.82}], "formation_energy_with_fermi_level_at_valence_band_top_eV": {"+2": 3.44, "+1": 2.91, "0": 3.04, "-1": 3.81, "-2": 5.28}, "formation_energy_with_fermi_level_in_mid_gap_eV": 2.67, "growth_for_these_energies": {"favours_the_defect": "most", "chemical_potentials_from_elements_at_0_K_eV": {"B": -0.13, "P": -1.49}, "in_equilibrium_with": ["elemental Al", "solid B₆P from the Materials Project"]}, "unpaired_electrons": {"+1": 1, "0": null, "-1": 1, "-2": 0}}, "bader_charges": {"method": "Bader's partition of r²SCAN's density in our DFT code, on VASP's structures and spins, in units of e. They are usually much smaller than formal charges.", "by_the_cell's_charge": {"+1": {"guest": -1.68, "atom_that_it_replaces": -2.21, "nearest_neighbours": [{"element": "Al", "count": 3, "mean_charge": 2.15, "in_the_perfect_crystal": 2.21}]}, "0": {"guest": -2.26, "atom_that_it_replaces": -2.21, "nearest_neighbours": [{"element": "Al", "count": 4, "mean_charge": 2.13, "in_the_perfect_crystal": 2.21}]}, "−1": {"guest": -2.66, "atom_that_it_replaces": -2.21, "nearest_neighbours": [{"element": "Al", "count": 4, "mean_charge": 2.13, "in_the_perfect_crystal": 2.21}]}, "−2": {"guest": -3.07, "atom_that_it_replaces": -2.21, "nearest_neighbours": [{"element": "Al", "count": 4, "mean_charge": 2.13, "in_the_perfect_crystal": 2.21}]}}}, "second_code": {"method": "Our DFT code repeated the stable states in r²SCAN as single points on VASP's structures and spins, with its own PAW files and its own energies of the elements. It then searched each for a lower electronic state, with the spin free and the atoms held. The structures, the band edges, any change in a larger supercell and any hydrogen-like estimate are taken from the first calculation, so those aren't checked.", "levels_above_valence_band": {"(+1/0)": {"VASP_eV": 0.12, "dft_eV": 0.11, "difference_as_percent_of_the_gap": -0.5}, "(0/−1)": {"VASP_eV": 0.78, "dft_eV": 0.77, "difference_as_percent_of_the_gap": -0.4}, "(−1/−2)": {"VASP_eV": 1.46, "dft_eV": 1.44, "difference_as_percent_of_the_gap": -0.9}}, "formation_energy_from_the_elements_in_mid_gap": {"VASP_eV": 4.06, "dft_eV": 4.04, "difference_as_percent": -0.6}, "search_by_charge": {"+1": "It found no state more than 0.05 eV lower.", "0": "It found no state more than 0.05 eV lower.", "−1": "It found no state more than 0.05 eV lower.", "−2": "It found no state more than 0.05 eV lower."}}, "g0w0": {"method": "Our DFT code ran G₀W₀ from r²SCAN, without spin–orbit coupling, on the host's own cell, with a k-mesh of 4×4×4, and on the defect's closed shells, with the supercell's 54 sites and one k-point. A closed shell's quasiparticle gives the level with the atoms held, and our own code corrects that for the cell's size, taking its charge as a point. VASP's energy of the relaxation that follows is added where an electron leaves, and subtracted where one arrives. A level that takes several electrons at once is the mean of its steps. These levels weren't converged in the cell's size or checked against measurements, and a d or f level can depend strongly on the functional from which G₀W₀ starts.", "host's_gap_eV": 2.67, "levels": {"(−1/−2)": {"r²SCAN's_level_as_percent_of_HSE06's_gap": 64, "G₀W₀'s_level_above_its_valence_band_eV": 1.55, "as_percent_of_its_gap": 58, "steps": [{"from_charge": -2, "to_charge": -1, "G₀W₀'s_level_with_the_atoms_held_eV": 1.27, "r²SCAN's_relaxation_energy_eV": 0.34, "change_in_a_larger_supercell_eV": -0.07}]}}}}, "HSE06": {"method": {"name": "HSE06 supercell at one k-point, with the atoms relaxed from where r²SCAN left them after a search in PBEsol, and corrected for its size, with r²SCAN's changes of energy in a larger supercell of 128 atoms", "program": "Our DFT code, after the semilocal runs in VASP 6.6.1, with our own scripts for the search, the relaxations and the size correction", "known_error": "As it's run here, against 18 measured levels of s and p elements on a site (13 in Si or Ge), this method was 0.08 eV off on average, or 9% of the gap (36% at worst), and mostly too high, where guessing mid-gap is 32% off. That passed our mark. The tests of the method as it's run here weren't blind: the calculation, and our rules for which values count, were refined after results on those cases had been seen, though nothing was fitted to them."}, "values": {"host_band_gap_eV": 2.28, "stable_charges": [1, 0, -1, -2], "transition_levels": [{"charges": "+1/0", "above_valence_band_eV": 0.11, "below_conduction_band_eV": 2.18}, {"charges": "0/-1", "above_valence_band_eV": 0.68, "below_conduction_band_eV": 1.61}, {"charges": "-1/-2", "above_valence_band_eV": 1.34, "below_conduction_band_eV": 0.95}], "capture_of_a_carrier": {"charge_before": -2, "captures": "hole", "zero_phonon_line_eV": 1.34, "relaxation_energy_eV": 0.36, "mean_phonon_energy_meV": 45, "huang_rhys_factor": 7.8, "classical_barrier_to_nonradiative_capture_eV": 0.67, "emission_peak_if_radiative_eV": 0.98, "emission_width_at_300_K_eV": 0.36}}}, "DD-RSH-CAM": {"method": {"name": "DD-RSH-CAM supercell at one k-point, with the atoms relaxed from where r²SCAN left them after a search in PBEsol, and corrected for its size, with r²SCAN's changes of energy in a larger supercell of 128 atoms", "program": "Our DFT code, after the semilocal runs in VASP 6.6.1, with our own scripts for the search, the relaxations and the size correction", "known_error": "As it's run here, against 16 measured levels of s and p elements on a site (13 in Si or Ge), this method was 0.10 eV off on average, or 10% of the gap (42% at worst), and mostly too high, where guessing mid-gap is 31% off. That passed our mark. It gave no value for 2 more. The tests of the method as it's run here weren't blind: the calculation, and our rules for which values count, were refined after results on those cases had been seen, though nothing was fitted to them."}, "values": {"host_band_gap_eV": 2.49, "stable_charges": [1, 0, -1, -2], "transition_levels": [{"charges": "+1/0", "above_valence_band_eV": 0.26, "below_conduction_band_eV": 2.23}, {"charges": "0/-1", "above_valence_band_eV": 0.82, "below_conduction_band_eV": 1.67}, {"charges": "-1/-2", "above_valence_band_eV": 1.47, "below_conduction_band_eV": 1.01}], "capture_of_a_carrier": {"charge_before": -2, "captures": "hole", "zero_phonon_line_eV": 1.47, "relaxation_energy_eV": 0.36, "mean_phonon_energy_meV": 45, "huang_rhys_factor": 8.0, "classical_barrier_to_nonradiative_capture_eV": 0.85, "emission_peak_if_radiative_eV": 1.11, "emission_width_at_300_K_eV": 0.36}}}}, "formation_energy_from_the_elements_in_mid_gap": {"about": "The guest comes from its element at 0 K, and any atom that it replaces returns to its own, so no compound limits their chemical potentials. The Fermi level is in the middle of HSE06's gap, and each method has its own lowest charge there. The elements have r²SCAN's structures and magnetic orders in each method, but for weak moments and moves worth under 0.05 eV, and any change that r²SCAN found in a larger supercell is added in each. Unless it's noted otherwise, the r²SCAN and rev-vdW-DF2 values are VASP's, shifted by our DFT code's difference from it on single points in r²SCAN. The HSE06 value comes from the same code and supercells as its levels, with no dispersion forces. The rev-vdW-DF2 value comes from single points in VASP on r²SCAN's structures and spins, at each charge within 0.5 eV of the lowest in r²SCAN. HSE06's and rev-vdW-DF2's formation energies haven't been checked against measurements.", "r²SCAN": {"program": "VASP, shifted towards our DFT code", "charge": -1, "energy_eV": 4.04}, "HSE06": {"program": "our DFT code", "charge": -1, "energy_eV": 4.13, "by_charge_with_fermi_level_at_valence_band_top_eV": {"+1": 4.49, "0": 4.6, "−1": 5.27, "−2": 6.61}}, "rev-vdW-DF2": {"program": "VASP, shifted towards our DFT code", "charge": -1, "energy_eV": 3.67}, "agreement": {"on_the_sign": "they agree", "spread_eV": 0.46, "spread_as_percent_of_the_mean_size": 12}}, "explaining_quantities": {"about": "These are for the first supercell, and the charges that came out stable, except those whose energy is only an estimate. Each functional relaxes from the last one's structure, and stops once it's predicted to gain under 8 meV more (16 in r²SCAN, after its first step), so distances may be a few hundredths of an Å off its own minimum, or still the last one's. One k-point can split bonds that should be equal, by as much as 6% for a soft centre in a narrow gap, and so a splitting of that size doesn't show a real distortion. A guest's move off its site may be false too. Orbitals are Kohn–Sham ones at the supercell's one k-point, which misses the band edges, and count from that functional's own valence-band top with no correction for the cell's charge, so they aren't transition levels. The nearest atoms needn't all be bonded.", "host_band_edges_on_r²SCAN's_structure_with_the_mean_potentials_aligned": {"r²SCAN": {"valence_band_top_eV": 0.0, "conduction_band_bottom_eV": 1.93}, "HSE06": {"valence_band_top_eV": -0.3, "conduction_band_bottom_eV": 1.98}}, "host_static_permittivity_in_r²SCAN_principal_values": [9.5, 9.5, 9.5], "r²SCAN": {"moments_and_shares": "within VASP's atomic spheres", "nearest_atoms_of_the_replaced_atom_Å": {"Al": [2.37, 2.37, 2.37, 2.37]}, "by_charge": {"+1": {"nearest_atoms_Å": {"Al": [2.14, 2.2, 2.25, 3.16]}, "guest_off_its_site_Å": 0.45, "largest_move_of_a_host_atom_Å": 0.35, "the_cell's_moment_μB": 1, "moment_on_the_guest_μB": 0.24, "highest_filled_orbital": {"eV": -0.15, "percent_on_the_guest": 4}, "lowest_empty_orbital": {"eV": 0.5, "percent_on_the_guest": 39}}, "0": {"is_settled": false, "nearest_atoms_Å": {"Al": [2.15, 2.19, 2.25, 2.25]}, "guest_off_its_site_Å": 0.07, "largest_move_of_a_host_atom_Å": 0.21, "the_cell's_moment_μB": 2, "moment_on_the_guest_μB": 0.44, "highest_filled_orbital": {"eV": 0.03, "percent_on_the_guest": 7}, "lowest_empty_orbital": {"eV": 0.63, "percent_on_the_guest": 33}}, "-1": {"nearest_atoms_Å": {"Al": [2.11, 2.11, 2.16, 2.16]}, "guest_off_its_site_Å": 0.07, "largest_move_of_a_host_atom_Å": 0.28, "the_cell's_moment_μB": 1, "moment_on_the_guest_μB": 0.23, "highest_filled_orbital": {"eV": 0.14, "percent_on_the_guest": 14}, "lowest_empty_orbital": {"eV": 1.04, "percent_on_the_guest": 36}}, "-2": {"no_atom_moved_in_this_functional": true, "nearest_atoms_Å": {"Al": [2.06, 2.06, 2.07, 2.07]}, "guest_off_its_site_Å": 0.02, "largest_move_of_a_host_atom_Å": 0.32, "the_cell's_moment_μB": 0, "highest_filled_orbital": {"eV": 0.54, "percent_on_the_guest": 32}, "lowest_empty_orbital": {"eV": 2.6, "percent_on_the_guest": 1}}}}, "HSE06": {"moments_and_shares": "Hirshfeld's and Voronoi's, in our DFT code", "nearest_atoms_of_the_replaced_atom_Å": {"Al": [2.37, 2.37, 2.37, 2.37]}, "by_charge": {"+1": {"nearest_atoms_Å": {"Al": [2.15, 2.2, 2.31, 3.33]}, "guest_off_its_site_Å": 0.52, "largest_move_of_a_host_atom_Å": 0.45, "the_cell's_moment_μB": 1, "moment_on_the_guest_μB": 0.4, "highest_filled_orbital": {"eV": -0.19, "percent_on_the_guest": 4}, "lowest_empty_orbital": {"eV": 0.98, "percent_on_the_guest": 37}}, "0": {"nearest_atoms_Å": {"Al": [2.17, 2.21, 2.3, 2.31]}, "guest_off_its_site_Å": 0.09, "largest_move_of_a_host_atom_Å": 0.18, "the_cell's_moment_μB": 2, "moment_on_the_guest_μB": 0.75, "highest_filled_orbital": {"eV": -0.01, "percent_on_the_guest": 7}, "lowest_empty_orbital": {"eV": 1.11, "percent_on_the_guest": 36}}, "-1": {"nearest_atoms_Å": {"Al": [2.11, 2.11, 2.17, 2.17]}, "guest_off_its_site_Å": 0.08, "largest_move_of_a_host_atom_Å": 0.28, "the_cell's_moment_μB": 1, "moment_on_the_guest_μB": 0.36, "highest_filled_orbital": {"eV": 0.1, "percent_on_the_guest": 13}, "lowest_empty_orbital": {"eV": 1.41, "percent_on_the_guest": 34}}, "-2": {"nearest_atoms_Å": {"Al": [2.06, 2.07, 2.07, 2.07]}, "guest_off_its_site_Å": 0.02, "largest_move_of_a_host_atom_Å": 0.32, "the_cell's_moment_μB": 0, "highest_filled_orbital": {"eV": 0.48, "percent_on_the_guest": 27}, "lowest_empty_orbital": {"eV": 2.98, "percent_on_the_guest": 1}}}}, "DD-RSH-CAM": {"moments_and_shares": "Hirshfeld's and Voronoi's, in our DFT code", "nearest_atoms_of_the_replaced_atom_Å": {"Al": [2.37, 2.37, 2.37, 2.37]}, "by_charge": {"+1": {"nearest_atoms_Å": {"Al": [2.16, 2.21, 2.31, 3.34]}, "guest_off_its_site_Å": 0.52, "largest_move_of_a_host_atom_Å": 0.45, "the_cell's_moment_μB": 1, "moment_on_the_guest_μB": 0.4, "highest_filled_orbital": {"eV": -0.19, "percent_on_the_guest": 5}, "lowest_empty_orbital": {"eV": 1.23, "percent_on_the_guest": 37}}, "0": {"nearest_atoms_Å": {"Al": [2.17, 2.21, 2.31, 2.31]}, "guest_off_its_site_Å": 0.1, "largest_move_of_a_host_atom_Å": 0.18, "the_cell's_moment_μB": 2, "moment_on_the_guest_μB": 0.75, "highest_filled_orbital": {"eV": -0.02, "percent_on_the_guest": 8}, "lowest_empty_orbital": {"eV": 1.36, "percent_on_the_guest": 35}}, "-1": {"nearest_atoms_Å": {"Al": [2.11, 2.11, 2.17, 2.17]}, "guest_off_its_site_Å": 0.08, "largest_move_of_a_host_atom_Å": 0.27, "the_cell's_moment_μB": 1, "moment_on_the_guest_μB": 0.36, "highest_filled_orbital": {"eV": 0.1, "percent_on_the_guest": 14}, "lowest_empty_orbital": {"eV": 1.65, "percent_on_the_guest": 34}}, "-2": {"nearest_atoms_Å": {"Al": [2.07, 2.07, 2.07, 2.07]}, "guest_off_its_site_Å": 0.02, "largest_move_of_a_host_atom_Å": 0.32, "the_cell's_moment_μB": 0, "highest_filled_orbital": {"eV": 0.49, "percent_on_the_guest": 27}, "lowest_empty_orbital": {"eV": 3.18, "percent_on_the_guest": 1}}}}}, "structure": {"host": {"relaxed_in": "r²SCAN", "relaxed_by": "our DFT code", "cell": {"a": 5.478}, "sites": [["Al", "4a", 0, 0, 0], ["P", "4c", 0.25, 0.25, 0.25]], "starting_structure": "a measured one from the Crystallography Open Database"}, "defect_in_r²SCAN": {"supercell_vectors_Å": [[-8.218, 0.0, 8.218], [0.0, 8.218, 8.218], [-8.218, 8.218, 0.0]], "the_16_nearest_atoms_from_the_guest_by_charge_Å": {"+1": [["Al", 1.12, -0.99, 1.54], ["Al", -1.58, -0.95, -1.19], ["Al", 1.04, 1.63, -1.15], ["Al", -1.84, 1.87, 1.77], ["P", 2.49, -2.44, 0.19], ["P", -0.23, -2.43, -2.54], ["P", 2.46, 0.26, -2.52], ["P", -0.24, -2.41, 2.92], ["P", -2.96, -2.38, 0.18], ["P", 2.51, 0.31, 2.95], ["P", 2.45, 3.02, 0.19], ["P", -0.27, 3.03, -2.54], ["P", -3.02, 0.32, -2.56], ["Al", 1.11, -3.81, -1.16], ["Al", 3.87, -1.08, -1.16], ["Al", 1.1, -1.07, -3.94]], "0, not settled": [["Al", 1.29, -1.14, 1.3], ["Al", -1.32, -1.11, -1.34], ["Al", 1.25, 1.32, -1.32], ["Al", -1.31, 1.31, 1.27], ["P", 2.7, -2.64, 0.01], ["P", 0.0, -2.64, 2.71], ["P", -2.73, -2.63, -0.04], ["P", -0.03, -2.63, -2.74], ["P", 2.69, 2.76, -0.03], ["P", 2.71, 0.04, -2.75], ["P", -2.75, 0.04, 2.71], ["P", -0.02, 2.77, 2.7], ["P", 2.74, 0.08, 2.74], ["P", -2.74, 2.77, -0.01], ["P", -0.02, 2.77, -2.74], ["P", -2.78, 0.09, -2.78]], "-1": [["Al", -1.22, -1.19, -1.24], ["Al", 1.23, -1.19, 1.24], ["Al", -1.17, 1.38, 1.19], ["Al", 1.17, 1.38, -1.18], ["P", -2.68, 0.09, 2.68], ["P", 2.68, 0.09, -2.68], ["P", 2.72, -2.66, 0.01], ["P", -2.72, -2.66, -0.01], ["P", 0.01, -2.66, 2.73], ["P", -0.01, -2.67, -2.73], ["P", -2.72, 0.04, -2.72], ["P", 2.72, 0.04, 2.72], ["P", -2.71, 2.8, 0.0], ["P", 2.71, 2.8, 0.0], ["P", -0.01, 2.81, -2.72], ["P", 0.01, 2.81, 2.72]], "-2": [["Al", -1.2, 1.16, 1.21], ["Al", 1.21, 1.16, -1.2], ["Al", -1.18, -1.22, -1.18], ["Al", 1.18, -1.22, 1.18], ["P", 0.04, 2.69, -2.71], ["P", -2.71, 2.69, 0.04], ["P", -0.04, 2.69, 2.71], ["P", -2.7, -0.06, -2.7], ["P", 2.72, 2.69, -0.03], ["P", 2.71, -0.06, 2.71], ["P", -2.72, 0.0, 2.72], ["P", 2.73, 0.0, -2.72], ["P", -0.02, -2.74, -2.71], ["P", 0.03, -2.73, 2.71], ["P", -2.71, -2.74, -0.02], ["P", 2.72, -2.73, 0.03]]}}}, "notes": {"on all the methods": ["Charges from +2 to −2 were calculated, in a supercell of 54 atoms whose images lie 11.6 Å apart. There, at one mean-value k-point, away from Γ, VASP relaxed 67 defect structures with PBEsol, and then, with r²SCAN, the best at each charge that the defect held. A relaxation stops, often at its first step in the second functional, once it is predicted to gain under 4 meV more in the first or 8 meV in the second (16 after its first step), and that gain is counted. One that runs out of steps may have up to 50 meV left. The size correction (after Kumagai and Oba) uses a static permittivity of 9.5. Of the structures in PBEsol, 44 began from random distortions, at charges of +2, +1, 0, −1 and −2. Where PBEsol left other forms near the best there, the lowest few were relaxed in r²SCAN too. Last, four in PBEsol began from the best structure of a nearby charge. That stage, with its finds carried to nearby charges, lowered the first supercell's own state by 0.28 eV at +1.", "Only the nearest neighbours are listed, so longer bonds may be left out.", "Every value leaves out spin–orbit coupling, which in r²SCAN narrows the host's gap by 0.02 eV (1%).", "The host was relaxed with its symmetry kept. On a coarser k-mesh that both codes took, VASP's gap with the supercell's PAW files differs from our DFT code's in HSE06 by +0.004 eV (+0.2%), and in DD-RSH-CAM by +0.014 eV (+0.6%).", "DD-RSH-CAM's share of exact exchange comes from the electronic permittivity in r²SCAN, and wasn't made self-consistent. Fitted to the screening in the random-phase approximation on r²SCAN's bands, its inverse range is 1.23 Å⁻¹.", "The search can still miss a lower structure. In 91 settled defects of a random sample, twelve further random starting structures at each charge that they held lowered the least energy at some Fermi level by over 0.1 eV in 11, in r²SCAN's first supercell. The median of those falls was 0.4 eV (17% of the gap), and the largest 1.9 eV. Counting unstable charges too, 27 of 424 states fell by over 0.1 eV. This record's values include no such further random structures.", "At a charge of +1, the stage with random starts replaced the search's earlier state, for a gain of under 0.5 eV. That earlier state didn't go on to any larger supercell or hybrid, where it could be the lower. ", "To scale any error here, 0.1 eV is 4.4% of this crystal's gap in HSE06. The tests and other runs of ours that the methods' notes cite mostly used earlier builds of the programs."], "on r²SCAN": ["Aligned by the mean electrostatic potential, HSE06's valence-band top lies 0.30 eV below r²SCAN's, and its conduction-band bottom 0.05 eV above r²SCAN's, whose gap is 1.93 eV with the supercell's settings. Unless it is said below, a deep level stays put while those edges move, so its depth changes by that edge's shift.", "With r²SCAN, VASP also relaxed the states that are stable or nearly so in a larger supercell, of 128 atoms whose images lie 15.5 Å apart, and corrected them likewise. That changed their energies by +0.15 eV at +1, +0.05 eV at 0, +0.05 eV at −1, +0.08 eV at −1 with the hole trapped and −0.02 eV at −2. The results include those changes, while the structures and the relaxation that follows a capture are the first cell's. Any other charge takes the change of the nearest one that was repeated without a trapped carrier. Counting from the valence-band top, the first cell alone gave (+1/0) at 0.22 eV; (0/−1) unsettled at 0.76 eV; (−1/−2) at 1.55 eV.", "At a charge of −2, it has 4 Al at 2.07 Å, where P had 4 Al at 2.37 Å. At a charge of −1, with one unpaired electron and 43% of the atoms' spin on one B, it has 4 Al at 2.11 to 2.16 Å, where P had 4 Al at 2.37 Å. At a charge of 0, with two unpaired electrons and 44% of the atoms' spin on one B, it has 4 Al at 2.15 to 2.25 Å, where P had 4 Al at 2.37 Å. At a charge of +1, with one unpaired electron and 48% of the atoms' spin on one B, it has 3 Al at 2.14 to 2.25 Å, where P had 4 Al at 2.37 Å (of which 1 Al is now 3.16 Å away), and lies 0.4 Å off the site.", "At a charge of +2 it or the atoms near it can rearrange, but the best such structure that was found misses being stable by 0.53 eV where it comes nearest: it has 1 P at 1.97 Å and 4 Al at 2.20 to 2.49 Å, where P had 4 Al at 2.37 Å, and lies 0.6 Å off the site, and one P atom has moved 1.4 Å towards the defect's site.", "Of that relaxation, 0.06 eV is the correction for the cell's size, mostly for the ions' polarisation beyond it. The motion and its forces are only those within the cell. The two states' parabolas cross 0.90 eV up, which is the classical barrier to capture without light. Any error in HSE06's gap passes into these energies. With the atoms held, the captured hole's level lies near its band as the supercell's own run has that, which needn't be at the edge from which these energies count. So it may be mixed with that band's states, which would weaken the forces, and the phonons' energy, the Huang–Rhys factor and any emission's width aren't settled. In our tests of an earlier version of this method in GaN, emission peaks were 0.15 to 0.9 eV too low, or 4 to 26% of its gap.", "The spin isn't settled, since in the first supercell, with no unpaired electrons the charge of 0 lies only about 0.12 eV higher than with two.", "The level (+1/0) lies inside r²SCAN's own valence band, and would leave the gap if it moved with that edge to HSE06's.", "The chemical potentials rest on energies at 0 K in r²SCAN, by our DFT code, of the elements, the host and any competing phases, each relaxed within its symmetry and searched for lower magnetic states in small cells. Those phases were picked from lists of known and predicted crystals by earlier calculations and learned potentials' estimates, so one may have been missed. Unmeasured cells that seem to be only the host with a little of the guest weren't counted."], "on HSE06": ["Our DFT code then relaxed the perfect cell and seven of the defect's structures in HSE06, on the same lattice. The perfect cell's atoms hardly moved. The valence-band top is the perfect cell's highest level, moved by HSE06's step from its k-point to the true top, and the gap of 2.3 eV is HSE06's by our DFT code.", "At each structure's end our DFT code searched for a lower electronic state, with the net spin free. The atoms were held in that search, so it can miss a state that is lower only once they have moved. For the states that count it found none more than 0.03 eV lower.", "With r²SCAN, VASP also relaxed the states that are stable or nearly so in a larger supercell, of 128 atoms whose images lie 15.5 Å apart, and corrected them likewise. That changed their energies by +0.15 eV at +1, +0.05 eV at 0, +0.05 eV at −1 and −0.02 eV at −2. HSE06 wasn't run in that cell, and its energies at those charges are given the same changes. Any other charge takes the change of the nearest one that was repeated without a trapped carrier. Where its own hole is spread and not trapped, that state takes the change of the one without it.", "As the Fermi level rises through the gap, the defect's charge goes from +1 to 0, then −1, then −2. (+1/0) lies 0.11 eV above the valence-band top and 2.18 eV below the conduction-band bottom. (0/−1) lies 0.68 eV above the valence-band top and 1.61 eV below the conduction-band bottom. (−1/−2) lies 1.34 eV above the valence-band top and 0.95 eV below the conduction-band bottom.", "At a charge of −2, it has 4 Al at 2.07 Å, where P had 4 Al at 2.37 Å. At a charge of −1, with one unpaired electron and 36% of the atoms' spin on one B, it has 4 Al at 2.11 to 2.17 Å, where P had 4 Al at 2.37 Å. At a charge of 0, with two unpaired electrons and 38% of the atoms' spin on one B, it has 4 Al at 2.17 to 2.31 Å, where P had 4 Al at 2.37 Å. At a charge of +1, with one unpaired electron and 40% of the atoms' spin on one B, it has 3 Al at 2.15 to 2.31 Å, where P had 4 Al at 2.37 Å (of which 1 Al is now 3.33 Å away), and lies 0.5 Å off the site.", "At a charge of +2 it can rearrange, but the best such structure that was found misses being stable by 0.40 eV where it comes nearest: it has 1 P at 1.95 Å and 3 Al at 2.16 to 2.39 Å, where P had 4 Al at 2.37 Å (of which 1 Al is now 3.12 Å away), and lies 0.7 Å off the site, and one P atom has moved 1.3 Å towards the defect's site.", "The defect's own relaxation in HSE06 gained 0.15 eV at +2, 0.03 eV at +1, 0.03 eV at 0, 0.01 eV at −1 and 0.00 eV at −2.", "At a charge of −2 the defect can capture a hole from the valence-band top, which frees 1.34 eV. The atoms then move, by 1.6 amu^½ Å in mass-weighted distance, and give 0.36 eV to phonons, so the emission peaks at 0.98 eV. Of that relaxation, 0.06 eV is the correction for the cell's size, mostly for the ions' polarisation beyond it. The motion and its forces are only those within the cell. By the forces that set off that motion, the phonons' mean energy is 45 meV, and so the Huang–Rhys factor is 7.8. That makes the band 0.30 eV wide at half its height in the cold, and 0.36 eV at 300 K. The two states' parabolas cross 0.67 eV up, which is the classical barrier to capture without light. Any error in HSE06's gap passes into these energies. Stiff modes rule the phonons' mean energy, so the Huang–Rhys factor is a lower bound. This hybrid's light, as it's calculated here, wasn't checked against measurement.", "The level (+1/0) lies so near the valence-band top that the charge +1 may not be stable."], "on DD-RSH-CAM": ["Our DFT code then relaxed the perfect cell and seven of the defect's structures in DD-RSH-CAM, on the same lattice. The perfect cell's atoms hardly moved. The valence-band top is the perfect cell's highest level, moved by DD-RSH-CAM's step from its k-point to the true top, and the gap of 2.5 eV is DD-RSH-CAM's by our DFT code. DD-RSH-CAM's share of exact exchange falls from 100% at short range to 14% at long range, which is the inverse of the crystal's electronic permittivity, and is half way between at 0.4 Å.", "At each structure's end our DFT code searched for a lower electronic state, with the net spin free. The atoms were held in that search, so it can miss a state that is lower only once they have moved. For the states that count it found none more than 0.03 eV lower.", "With r²SCAN, VASP also relaxed the states that are stable or nearly so in a larger supercell, of 128 atoms whose images lie 15.5 Å apart, and corrected them likewise. That changed their energies by +0.15 eV at +1, +0.05 eV at 0, +0.05 eV at −1 and −0.02 eV at −2. DD-RSH-CAM wasn't run in that cell, and its energies at those charges are given the same changes. Any other charge takes the change of the nearest one that was repeated without a trapped carrier. Where its own hole is spread and not trapped, that state takes the change of the one without it.", "As the Fermi level rises through the gap, the defect's charge goes from +1 to 0, then −1, then −2. (+1/0) lies 0.26 eV above the valence-band top and 2.23 eV below the conduction-band bottom. (0/−1) lies 0.82 eV above the valence-band top and 1.67 eV below the conduction-band bottom. (−1/−2) lies 1.47 eV above the valence-band top and 1.01 eV below the conduction-band bottom.", "That puts (+1/0) 2.16 eV, (0/−1) 1.50 eV and (−1/−2) 0.82 eV below HSE06's conduction-band bottom.", "At a charge of −2, it has 4 Al at 2.07 Å, where P had 4 Al at 2.37 Å. At a charge of −1, with one unpaired electron and 36% of the atoms' spin on one B, it has 4 Al at 2.11 to 2.17 Å, where P had 4 Al at 2.37 Å. At a charge of 0, with two unpaired electrons and 37% of the atoms' spin on one B, it has 4 Al at 2.17 to 2.31 Å, where P had 4 Al at 2.37 Å. At a charge of +1, with one unpaired electron and 40% of the atoms' spin on one B, it has 3 Al at 2.16 to 2.31 Å, where P had 4 Al at 2.37 Å (of which 1 Al is now 3.34 Å away), and lies 0.5 Å off the site.", "At a charge of +2 it can rearrange, but the best such structure that was found misses being stable by 0.32 eV where it comes nearest: it has 1 P at 1.94 Å and 3 Al at 2.15 to 2.41 Å, where P had 4 Al at 2.37 Å (of which 1 Al is now 3.09 Å away), and lies 0.7 Å off the site, and one P atom has moved 1.3 Å towards the defect's site.", "The defect's own relaxation in DD-RSH-CAM gained 0.16 eV at +2, 0.03 eV at +1, 0.03 eV at 0, 0.01 eV at −1 and 0.00 eV at −2.", "At a charge of −2 the defect can capture a hole from the valence-band top, which frees 1.47 eV. The atoms then move, by 1.6 amu^½ Å in mass-weighted distance, and give 0.36 eV to phonons, so the emission peaks at 1.11 eV. Of that relaxation, 0.06 eV is the correction for the cell's size, mostly for the ions' polarisation beyond it. The motion and its forces are only those within the cell. By the forces that set off that motion, the phonons' mean energy is 45 meV, and so the Huang–Rhys factor is 8.0. That makes the band 0.30 eV wide at half its height in the cold, and 0.36 eV at 300 K. The two states' parabolas cross 0.85 eV up, which is the classical barrier to capture without light. Any error in DD-RSH-CAM's gap passes into these energies. Stiff modes rule the phonons' mean energy, so the Huang–Rhys factor is a lower bound. This hybrid's light, as it's calculated here, wasn't checked against measurement."]}, "run_times": ["HSE06 single point, with a search for lower states, in our DFT code, 2 runs (54 atoms): 95 to 100 s each on 8 vCPUs (AMD EPYC).", "HSE06 relaxation, with a search for lower states, in our DFT code, 9 runs (54 atoms): 46 to 573 s each on 8 vCPUs (AMD EPYC, Intel Xeon).", "HSE06 band edges of the host in our DFT code (2 atoms): 4 s on 16 vCPUs (AMD EPYC).", "DD-RSH-CAM single point, with a search for lower states, in our DFT code, 2 runs (54 atoms): 90 to 114 s each on 8 vCPUs (AMD EPYC).", "DD-RSH-CAM relaxation, with a search for lower states, in our DFT code, 9 runs (54 atoms): 49 to 980 s each on 8 vCPUs (AMD EPYC, Intel Xeon).", "DD-RSH-CAM band edges of the host in our DFT code (2 atoms): 5 s on 16 vCPUs (AMD EPYC).", "HSE06 single point of a reference in our DFT code, 2 runs (4 to 12 atoms): 9 to 18 s each on 8 vCPUs (AMD EPYC).", "r²SCAN single point, with a search for lower states, in our DFT code, 5 runs (54 atoms): 20 to 73 s each on 8 vCPUs (AMD EPYC, Intel Xeon).", "r²SCAN single point of a reference in our DFT code, 2 runs (4 to 12 atoms): 2 to 3 s each on 8 vCPUs (AMD EPYC).", "G₀W₀ of the host in our DFT code (2 atoms): 10 s on 16 vCPUs (Intel Xeon).", "G₀W₀ of a doped supercell in our DFT code (54 atoms): 39 s on 16 vCPUs (Intel Xeon)."]}